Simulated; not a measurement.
{"formula": "C4H8Cl4N3O2P3", "space_group": "Cc", "property": "effective masses", "method": {"name": "r²SCAN+rVV10 without spin–orbit coupling or phonons, as the bare bands' conductivity masses, averaged over each edge's carriers at 300 K", "program": "The DFT code and BoltzTraP2 26.3.1"}, "notes": ["A carrier's mass is the harmonic mean over directions.", "The distance to the next band is the least at one k-point, among the states within 0.1 eV of the edge.", "A density-of-states mass gives the effective density of states at 300 K, and can lie under the conductivity mass where a band isn't parabolic.", "Values are capped at 50 mₑ. A heavier mass is only rough, and the interpolation's noise can make it far too light.", "Coordinates of k are in the reciprocal axes of the conventional cell.", "The remaining notes are on the crystal's structure and ground state.", "In a crystal of molecules, the gap in r²SCAN+rVV10 was typically 35 to 45% narrower than by G₀W₀ in our tests."], "caution": "Some of these results are doubtful; see the notes after them.", "values": {"electron_mass_mₑ": 12, "electron_masses_by_direction_mₑ": {"at 13° from c": 10, "along b": 13, "at 13° from the normal to the bc plane": 16}, "electron_density_of_states_mass_mₑ": 11, "effective_density_of_conduction_states_at_300_K_per_cm3": 9.2e+20, "conduction_bottom_at": "zone-boundary point k = (0.5, 0.5, −0.5)", "distance_to_the_next_conduction_band_eV": 0.0, "hole_mass_mₑ": 6.8, "hole_masses_by_direction_mₑ": {"along a": 3.3, "along b": 7.7, "normal to the ab plane": "over 50"}, "hole_density_of_states_mass_mₑ": 9.5, "effective_density_of_valence_states_at_300_K_per_cm3": 7.3e+20, "valence_top_at": "zone-boundary point k = (0.5, 0.5, −0.5)", "distance_to_the_next_valence_band_eV": 0.0}, "structure": {"cell": {"a": 14.617, "b": 5.993, "c": 15.366, "beta": 109.48}, "sites": [["C", "4a", 0, 0.0745, 0], ["C", "4a", 0.0163, 0.1756, 0.5015], ["C", "4a", 0.0461, 0.2637, 0.6001], ["C", "4a", 0.4249, 0.2069, 0.942], ["H", "4a", -0.006, 0.2151, 0.6337], ["H", "4a", 0.0506, 0.4455, 0.601], ["H", "4a", 0.0661, 0.1643, 0.037], ["H", "4a", 0.074, 0.2083, 0.4725], ["H", "4a", 0.1169, 0.1983, 0.6415], ["H", "4a", 0.3659, 0.227, 0.9703], ["H", "4a", 0.4375, 0.0299, 0.935], ["H", "4a", 0.4439, 0.3826, 0.53], ["P", "4a", 0.1918, 0.2616, 0.2995], ["P", "4a", 0.2783, 0.2622, 0.1659], ["P", "4a", 0.3752, 0.4479, 0.3359], ["O", "4a", 0.3919, 0.2932, 0.8477], ["O", "4a", 0.47, 0.3406, 0.4055], ["N", "4a", 0.1855, 0.2226, 0.1952], ["N", "4a", 0.2846, 0.3778, 0.3666], ["N", "4a", 0.3702, 0.3807, 0.2344], ["Cl", "4a", 0.0722, 0.4281, 0.2983], ["Cl", "4a", 0.171, 0.0339, 0.8528], ["Cl", "4a", 0.2356, 0.4295, 0.0451], ["Cl", "4a", 0.3175, 0.0326, 0.6254]], "relaxed_in": "r²SCAN+rVV10", "starting_structure": "a measured one from the Crystallography Open Database"}, "ground_state": {"method": "r²SCAN+rVV10", "program": "dft", "energy_above_hull_meV_per_atom": 176, "magnetic_order": "none"}, "notes_on_the_results": {"notes": ["Holes, whose edge lies at the zone-boundary point k = (0.5, 0.5, −0.5): 3.27 mₑ along a, 7.69 along b and 200 normal to the ab plane, with a harmonic mean of 6.81. Their density-of-states mass, with all bands and valleys, is 9.48 mₑ. At the edge's own wavevector, the next band lies 0.14 eV lower. Among the states within 0.1 eV of the edge, that vertical distance falls to zero.", "HSE06 puts the conduction bottom at zone-boundary point k = (0.5, 0.5, 0), so the electrons' masses may differ from these.", "HSE06 puts the valence top at zone-boundary point k = (0.5, 0.5, 0), so the holes' masses may differ from these."], "on_the_method": {"known_error": "We have no test on crystals of molecules or on bands as narrow as its electrons' and holes', whose masses depend strongly on the functional, and whose real carriers often hop as small polarons."}}, "run_times": {"this_property": ["r²SCAN+rVV10 single point with band energies, 6 runs (48 atoms, 25 k-points): from 18 s (bands at 1 k-point) to 5.9 min (bands at 320 k-points) on 16 vCPUs, summing to 13 min.", "BoltzTraP2, band interpolation and Boltzmann transport (48 atoms, 6 bands, 272 irreducible k-points): 3 s on 4 vCPUs (AMD EPYC).", "Together these used 3.4 vCPU-hours."]}}